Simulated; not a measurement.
{"material": "amorphous Ti₇₄Ta₁₉Ba₇ oxide", "nominal_atomic_percent": {"Ba": 2.31, "O": 66.94, "Ta": 6.28, "Ti": 24.46}, "how_its_cells_were_made": "The learned potential PET-MAD-S 1.6 cooled 6 melts of about 98 atoms (starting temperature 3000 to 3400 K) at 67 to 76 K/ps, with its pressure corrected to DFT's, to 45% of their starting temperature, and then to 300 K in a few ps. VASP, in r²SCAN+rVV10 without spin, then relaxed each glass's atoms and volume at 0 K. Springs kept the hot anions from pairing. So fast a quench leaves more disorder than a real glass has, and the composition may really crystallise or unmix.", "cell": "Number 1 of 6. One cell's values scatter about the glass's.", "atoms_in_the_cell": {"Ba": 2, "O": 65, "Ta": 6, "Ti": 24}, "structure": {"method": "A learned potential's quench, last relaxed in r²SCAN+rVV10 by our DFT code.", "cubic_cell_side_angstrom": 10.628, "positions_angstrom": {"Ba": [[7.46, 9.43, 1.08], [9.49, 1.9, 4.12]], "O": [[4.74, 2.7, 5.81], [7.11, 0.23, 7.66], [10.41, 6.82, 1.15], [7.29, 1.08, 10.23], [6.88, 2.65, 4.15], [8.24, 7.45, 10.28], [6.87, 8.25, 7.82], [2.31, 5.57, 10.55], [5.46, 5.24, 6.48], [2.43, 2.93, 0.51], [4.34, 4.21, 9.53], [1.03, 10.6, 4.2], [9.25, 1.85, 8.29], [8.56, 7.83, 6.12], [0.12, 9.35, 0.33], [9.6, 9.91, 2.86], [4.12, 5.4, 1.63], [0.37, 3.57, 9.56], [1.66, 5.9, 2.76], [7.01, 2.67, 6.88], [5.84, 7.41, 5.36], [0.87, 7.35, 8.9], [1.59, 9.0, 6.53], [0.94, 1.38, 1.96], [7.24, 1.04, 2.28], [2.67, 10.34, 1.8], [6.16, 5.79, 0.16], [6.08, 3.43, 1.5], [5.4, 4.91, 3.93], [0.73, 0.57, 7.48], [9.64, 7.12, 3.69], [0.4, 4.26, 1.47], [5.31, 9.41, 10.12], [8.18, 5.17, 2.14], [7.78, 5.14, 5.4], [6.2, 7.17, 2.38], [4.04, 1.11, 0.33], [2.49, 9.8, 9.5], [5.18, 1.8, 8.5], [9.74, 5.69, 9.54], [2.42, 2.37, 8.36], [0.63, 6.44, 5.8], [3.88, 7.43, 3.85], [1.59, 2.26, 5.39], [1.32, 8.46, 2.86], [3.34, 7.03, 6.54], [9.63, 9.3, 8.61], [7.46, 8.87, 3.88], [3.46, 7.97, 0.9], [5.32, 9.88, 2.83], [4.57, 9.91, 7.41], [6.23, 0.32, 5.21], [9.23, 2.43, 1.27], [2.58, 3.26, 2.97], [0.5, 1.13, 9.95], [1.73, 5.24, 7.69], [7.38, 5.72, 8.08], [10.55, 3.56, 6.78], [9.21, 10.21, 5.72], [7.69, 3.58, 9.86], [10.5, 4.45, 4.14], [3.52, 0.64, 5.72], [4.19, 1.64, 3.29], [2.85, 4.61, 5.21], [4.36, 7.07, 8.96]], "Ta": [[8.36, 9.46, 7.25], [6.09, 5.19, 2.21], [1.73, 0.12, 5.86], [9.98, 5.64, 2.65], [5.28, 0.95, 6.76], [7.83, 5.53, 9.78]], "Ti": [[7.55, 2.03, 8.58], [2.69, 7.4, 2.47], [4.24, 5.83, 10.26], [0.7, 10.18, 9.26], [3.63, 9.75, 0.27], [2.35, 4.54, 1.68], [1.0, 5.35, 9.28], [0.28, 2.58, 0.63], [0.94, 4.63, 5.68], [10.06, 7.62, 10.23], [3.19, 2.75, 4.74], [1.63, 7.21, 7.07], [3.75, 2.48, 9.5], [6.46, 3.76, 5.5], [0.68, 10.01, 2.24], [4.29, 6.05, 5.38], [2.94, 1.57, 1.82], [5.22, 8.62, 8.49], [5.64, 8.29, 3.65], [9.1, 8.78, 4.36], [0.45, 2.4, 8.09], [7.14, 6.49, 6.36], [5.92, 1.0, 3.54], [7.45, 2.31, 0.89]]}}, "density": {"method": "The volume that VASP's r²SCAN+rVV10 gave after the learned potential's quench.", "known_error": "It was 4% from the measured density (root mean square) in 45 oxide glasses and dense films.", "g_per_cm3": 4.91}, "thermal_conductivity": {"method": "Calculated by the harmonic theory of Allen and Feldman, in r²SCAN+rVV10 without spin, by our plane-wave PAW DFT code. That relaxed the cell's atoms again at its volume, to 0.003 eV/Å, and found its force constants by perturbation theory, at 500 eV and Γ. They were interpolated to 4×4×4 wavevectors, with the long-ranged forces of the Born charges. A mode's diffusivity sums its couplings to the others by the heat flux, and we gave that sum's delta function a Gaussian's standard deviation of 1.2 meV, which is four spacings of the lower half of the modes. The modes have Bose–Einstein statistics, and the structure is frozen at every temperature. Anharmonicity, the long free paths of sound waves, any electrons' heat and a film's interfaces are left out.", "known_error": "It usually reads low, and it failed its check on films. For about 55 bulk oxide glasses at room temperature, it gave a median 0.8 of the measured value, and 0.65 to 1.1 for eight in ten. About a quarter of those were measured as diffusivities, which we multiplied by our own heat capacities. For 19 oxide and nitride films the median was 0.8 too, but that range was 0.5 to 1.6, and it predicted the changes between one laboratory's films no better than assuming none. In–Zn and In–Ga–Zn oxides read 0.45 to 0.75, and no oxide of Hf or Zr could be checked. Other temperatures are nearly unchecked, and the cold values can be much lower still, as Si₃N₄'s was at 100 K.", "at_300_k_w_per_m_k": 0.939, "along_x_y_and_z_at_300_k_w_per_m_k": [0.864, 1.05, 0.9], "by_temperature_w_per_m_k": {"100 K": 0.446, "150 K": 0.633, "200 K": 0.769, "250 K": 0.867, "300 K": 0.939, "400 K": 1.03, "500 K": 1.08, "600 K": 1.12}}, "dielectric_response": {"method": "Perturbation theory in r²SCAN+rVV10 by our DFT code, on a shifted 2×2×2 mesh, with the ions' part from the harmonic modes at Γ. One soft mode can dominate that part in a cell.", "known_error": "These weren't themselves checked against measurements. In 356 oxide cells both constants were a median 2% above those of a method in VASP, whose static constant erred by about 25% against measured oxides. That one was 1.6 to 1.8 times too high for five of nine films with much La or Zr, and only 0.4 to 0.6 of the four highest measured constants, those of Nb₂O₅, SrTa₂O₆, LaLuO₃ and a bismuth borate.", "electronic_dielectric_constant": 5.0, "static_dielectric_constant": 28.0, "mean_born_charges_e": {"Ba": 2.97, "O": -2.61, "Ta": 6.48, "Ti": 5.21}}, "run_times": ["r²SCAN+rVV10 relaxation, perturbation theory with a field and Allen–Feldman sums in our DFT code (97 atoms): 554 s on 16 vCPUs (AMD EPYC)."]}